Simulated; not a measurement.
{"formula": "MoPd6Ag", "space_group": "P4/mmm", "property": "plasma frequency and Fermi velocity", "method": {"name": "r²SCAN", "program": "The DFT code and BoltzTraP2 26.3.1", "known_error": "In our tests on 28 metals, its plasma frequencies missed the measured ones by 13% in the median and were mostly too high, most of all in the magnets Fe and FeSn, at 1.7 and 2.6 times the measured."}, "notes": ["BoltzTraP2 interpolated the bands from 405 irreducible k-points. The sums over the Fermi surface are at 300 K, without spin–orbit coupling. The plasma frequency is Drude's, unscreened. All electrons are taken to have one mean free path λ, which isn't calculated. Correlations that make electrons heavier are left out."], "structure": {"cell": {"a": 3.932, "c": 7.836}, "sites": [["Mo", "1a", 0, 0, 0], ["Pd", "1c", 0.5, 0.5, 0], ["Pd", "1d", 0.5, 0.5, 0.5], ["Pd", "4i", 0, 0.5, 0.2379], ["Ag", "1b", 0, 0, 0.5]], "relaxed_in": "r²SCAN", "starting_structure": "a calculated one from the Alexandria database"}, "values": {"plasma_frequency_eV": 3.17, "rms_fermi_velocity_1e5_m_per_s": 3.25, "resistivity_times_mean_free_path_1e-16_ohm_m2": 19.6, "lowest_plasma_frequency_eV": 1.75, "highest_plasma_frequency_eV": 3.68, "resistivity_times_mean_free_path_along_best_axis_1e-16_ohm_m2": 15.3, "resistivity_times_mean_free_path_along_worst_axis_1e-16_ohm_m2": 44.4}, "ground_state": {"method": "r²SCAN", "program": "dft", "energy_above_hull_meV_per_atom": 8, "magnetic_order": "none"}, "notes_on_the_results": {"notes": ["The plasma frequency is 3.68 eV in the ab plane and 1.75 along c, with a root mean square of 3.17. On their own k-mesh, these sums have 0.55 states per eV and atom at the Fermi level.", "The resistivity times λ is 15.3 × 10⁻¹⁶ Ω m² in the ab plane and 44.4 along c, with a harmonic mean of 19.6."]}, "run_times": {"this_property": ["r²SCAN single point with band energies, 2 runs (8 atoms, 384 k-points): 13 s (bands at 72 k-points) and 21 s (bands at 168 k-points) on 4 vCPUs (AMD EPYC).", "r²SCAN single point with band energies, 3 runs (8 atoms, 384 k-points): from 10 s (bands at 405 k-points) to 14 s (bands at 320 k-points) on 16 vCPUs (AMD EPYC), summing to 38 s.", "BoltzTraP2, band interpolation and Boltzmann transport, 3 runs (8 atoms): from 3 s (9 bands, 72 irreducible k-points) to 5 s (9 bands, 405 irreducible k-points) on 4 vCPUs (AMD EPYC), summing to 12 s.", "Together these used 13 vCPU-minutes."]}}